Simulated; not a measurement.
{"formula": "CrFeNi6", "space_group": "P4/mmm", "property": "relaxed structure and formation energy", "method": {"name": "r²SCAN", "program": "dft", "known_error": "On magnetic metals in our tests, it missed measured formation enthalpies by 0.08 eV per atom and volumes by 2% on average. Its competing phases and elements may have used any of our builds. Put on one zero, their energies agreed within 0.13 meV per atom in nine of ten, but about one magnetic run in fifty ended in another state."}, "notes": ["A learned potential took the relaxation's first steps, and DFT finished it. No distortion of lower symmetry was looked for, except any that an order of spins or orbitals brings, so the crystal may be unstable against one.", "The hull is built from a list of measured and predicted phases of these elements, in the same method. Most of those were relaxed by a learned potential and then loosely by DFT, which in a few left the potential's cell as it was.", "In our tests the cohesive energies of 22 transition metals missed by 0.4 eV per atom on average, and a compound carries its elements' errors in proportion.", "The states at the Fermi level are averaged over about 0.1 eV.", "A label such as Ni1 counts that element's sites, in the structure's order.", "The formation energy is relative to antiferromagnetic bcc Cr, ferromagnetic bcc Fe and ferromagnetic fcc Ni.", "Our list of phases has no other structure of this formula, so none was compared.", "r²SCAN puts the magnetic metals Cr, Fe and Co too low in energy beside many of their compounds, so one that has been made can seem unstable, most of all where that element is among its competing phases. In our tests, the formation energies of CoSb, Co₂P, Zr₂Co, HfCo₂, FeGe, FeSi and Cr₃Si lay about 0.1 to 0.2 eV per atom above measured ones, but those of Pt's alloys with Cr or Fe (CrPt₃, FePt, FePt₃ and Fe₃Pt) lay about as far below.", "r²SCAN can give a metal moments that are too large, or that the real one lacks, and can choose the wrong order."], "values": {"formation_energy_eV_per_atom": -0.047, "energy_above_hull_meV_per_atom": 20, "cohesive_energy_eV_per_atom": 4.56, "band_gap_eV": 0.0, "states_at_fermi_level_per_eV_per_atom": 0.93, "unenhanced_sommerfeld_coefficient_mJ_per_K2_per_mol_of_atoms": 2.19, "density_g_per_cm3": 8.7, "volume_Å3_per_atom": 10.98, "magnetic_order": "ferromagnetic", "kind_of_order_is_decided_in_this_method": true, "net_moment_μB_per_formula_unit": 9.62, "dimensions_of_bonding": 3, "is_polar": false, "nearest_neighbours_Å": {"Fe–Ni": 2.47, "Ni–Ni": 2.47, "Cr–Ni": 2.5}, "neighbours": {"Cr": "12 Ni (4 at 2.50 and 8 at 2.52 Å) [cuboctahedron]", "Fe": "12 Ni (8 at 2.47 and 4 at 2.50 Å) [cuboctahedron]", "Ni1": "4 Cr at 2.50 Å and 8 Ni at 2.52 Å [cuboctahedron]", "Ni2": "8 Ni at 2.47 Å and 4 Fe at 2.50 Å [cuboctahedron]", "Ni3": "2 Fe at 2.47 Å, 8 Ni (2 at 2.47, 4 at 2.50 and 2 at 2.52 Å) and 2 Cr at 2.52 Å [cuboctahedron]"}, "shortest_distances_of_other_pairs_Å": {"Cr–Fe": 3.53, "Cr–Cr": 3.53, "Fe–Fe": 3.53}, "lowest_mixture_of_other_formulas": [{"formula": "FeNi8", "space_group": "I4/mmm", "share_of_atoms": 0.675, "formation_energy_eV_per_atom": -0.06, "structure_is_from": "Alexandria"}, {"formula": "FeNi3", "space_group": "Pm-3m", "share_of_atoms": 0.2, "formation_energy_eV_per_atom": -0.13, "structure_is_from": "the Materials Project"}, {"formula": "Cr", "share_of_atoms": 0.125}], "energy_above_that_mixture_meV_per_atom": 20}, "structure": {"cell": {"a": 3.529, "c": 7.055}, "sites": [["Cr", "1a", 0, 0, 0], ["Fe", "1b", 0, 0, 0.5], ["Ni", "1c", 0.5, 0.5, 0], ["Ni", "1d", 0.5, 0.5, 0.5], ["Ni", "4i", 0, 0.5, 0.2546]], "relaxed_in": "r²SCAN", "before_relaxation": {"source": "a calculated one from the Alexandria database", "space_group": "P4/mmm", "cell": {"a": 3.542, "c": 7.087}, "sites": [["Cr", "1a", 0, 0, 0], ["Fe", "1b", 0, 0, 0.5], ["Ni", "1c", 0.5, 0.5, 0], ["Ni", "1d", 0.5, 0.5, 0.5], ["Ni", "4i", 0, 0.5, 0.2499]]}}, "run_times": {"relaxation_and_ground_state": ["The learned potential PET-OMat, first guess at the structure, which DFT may not use (8 atoms): 13 s on 4 vCPUs (AMD EPYC).", "r²SCAN single point, 14 runs: from 5 s (8 atoms, 384 k-points, light settings) to 67 s (16 atoms, 196 k-points, spin-polarised, light settings) on 4 vCPUs, summing to 5.3 min.", "r²SCAN single point, 5 runs (spin-polarised): from 10 s (16 atoms, 192 k-points, light settings) to 54 s (16 atoms, 250 k-points, light settings) on 16 vCPUs, summing to 2.7 min.", "r²SCAN relaxation, 2 runs (spin-polarised): 7 s (8 atoms, 432 k-points, 6 steps) and 30 s (16 atoms, 256 k-points, 5 steps) on 16 vCPUs.", "r²SCAN single point with band energies (8 atoms, 980 k-points, bands at 242 k-points, spin-polarised): 11 s on 16 vCPUs (AMD EPYC).", "Together these used 78 vCPU-minutes."]}}